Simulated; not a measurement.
{"step": "CH2C(C)CH2* → CH2C(C)CH* + H*", "covered_by": "tmm*, 2 in the cell, or 1.9 a nm²", "abbreviations": {"tmm": "trimethylenemethane, C4H6"}, "face": "RuAl(100)", "about": "Part of a network of reactions for the thermal atomic layer deposition of RuAl on itself. The slab was cut from the crystal at rev-vdW-DF2's lattice (a = 2.993 Å), and is 8.8 Å thick, with its lowest 57% of atoms held and Al outermost. In rev-vdW-DF2 it had the lowest surface energy of 8 endings of 5 low-index faces that aren't polar, each in its smallest cell, at chemical potentials midway between those of the film's equilibria with its two neighbouring solids. In rev-vdW-DF2's tests of this slab with Cl, CO and an adatom, a finer k-mesh than the energies' moved an energy of adsorption by up to 0.02 eV (0.9%), a wider cell (where the site was the same) by 0.02 eV (0.9%), and more held layers by 0.02 eV (1.2%), where the percentages are of those energies' mean size.", "method": "Plane-wave PAW DFT in our DFT code. rev-vdW-DF2 made the structures and vibrations, from starts that learned potentials proposed, and r²SCAN+rVV10, optB88-vdW and RPBE are single points on those structures. optB88-vdW is close kin to rev-vdW-DF2, so their agreement shows little. RPBE has no dispersion, so it binds large fragments too weakly, to the slab and to each other. A star marks what is adsorbed. Energies are electronic, with no zero-point energy unless they say so. PET-MAD ran with D3 dispersion. The slab is Al48Ru36, with its lowest 48 atoms held, in a cell of 1.07 nm² by 25 Å, with a dipole correction. Its k-mesh is 2×2 shifted for structures and 3×3 for energies, which are extrapolated from a Gaussian smearing of 0.2 eV. Each energy had a search for lower electronic states. rev-vdW-DF2's also tested for a magnet, and the other methods have spin only where it found one. In a bond or a structure the slab's atoms are marked (s) and the layer's (l), and z is from the slab's highest atom under the layer alone. Atoms count as bonded within 1.22 times the sum of their covalent radii plus 0.1 Å, and hollows of different stacking aren't told apart. Wavenumbers are with the slab held still, so by the reduced mass the stretch of a bond to one of its atoms is too low, by up to about half where that atom is much the lighter. The layer is held still too, so the stretch of a heavy atom's bond to one of its light atoms can be several times too low. The layer's copies are spectators, and whatever the equation names is added to them. Every structure has that same count, which stay whole on the slab but are arranged anew, and its energy is taken against the layer alone, as its own search arranged it, which needn't be the lowest way. What is added can squeeze the spectators into the rest of a small cell, which can cost more than on a wide face at this coverage. Only a metal atom that is added, bare or in a complex, may bond to spectators, and not if one of its ligands is their like. Any other bond to one counts as another species, and so as another step. Whether such a layer would form, or last at a process's temperature, isn't tested here. Each reactant and product is at its lowest found, in a cell of its own with the whole layer.", "the_layer_alone_in_rev-vdW-DF2": {"copies_by_their_bonds": {"C to 1 Al (×3)": 2}}, "search": "The learned potential PET-MAD began 18 scans and 40 guesses with the bonds half made, tried tops in 112 further arrangements of the spectators, and refined the lowest. DFT tried 3 of its lowest paths, and a lower one may exist. Moves between sites, of the spectators too, are taken to be faster than the step.", "known_errors": ["Against 15 barriers of small molecules on Ru, Rh, Ir and NiAl, derived from measurements (three are those of functionals that match molecular beams, one of them RPBE), the mean absolute error was 0.41 eV (46% of the mean size) in rev-vdW-DF2, 0.50 (55%) in r²SCAN+rVV10, 0.35 (39%) in optB88-vdW and 0.16 (18%) in RPBE. On average rev-vdW-DF2 put the 7 from the gas 0.56 eV (77%) too low, the 5 splittings on the surface 0.29 eV (31%) too low and the 3 recombinations 0.28 eV (22%) too high. In rev-vdW-DF2, 29 differences between them of over 0.2 eV (0.87 on average) were 58% off, and 86% had the right sign. So rev-vdW-DF2 missed our pass mark (0.2 eV and 25%, with differences under 50% off and 85% right in sign). RPBE met it. Trends between faces are barely tested. No measured case had a halogen, a precursor or a large ligand, or was on Mo or a silicide.", "That check is of clean faces. Among spectators only two values were checked, water's binding among O on Ru and CO's barrier to burning among O on Rh (with 0.44 of a layer, against the measured 0.5), and the mean absolute error was 0.18 eV (20% of the mean size) in rev-vdW-DF2, 0.33 (37%) in r²SCAN+rVV10, 0.18 (21%) in optB88-vdW and 0.27 (30%) in RPBE. These are too few for a pass.", "A lower arrangement may exist. A fragment that is no step's reactant has seldom had such a start.", "Of 161 random states and tops on covered faces, a search twice as long from another seed found one lower by over 0.1 eV for 29 (18%), by 1.12 eV at most, and only a higher one for 25. It found one for 1 of the 2 that had none.", "In 14 random cases with no spin in the narrower cells, VASP's r²SCAN+rVV10 gave the saddles' heights over their two ends within 0.008 eV of this program's on average (1.0% of their mean size), and 0.04 eV at worst."], "outcome": "The top is a saddle that was converged on DFT's forces, with a negative curvature along its mode. DFT relaxations from its two sides gave the structures before and after it. Those could stop at 0.05 eV/Å, so either may be a shelf and no true minimum.", "top_above_the_reactants_eV": {"covered": {"rev-vdW-DF2": 1.81, "r²SCAN+rVV10": 1.89, "optB88-vdW": 1.88, "RPBE": 1.91, "range": "0.10 eV, 5% of their mean size (0.08 eV without RPBE)"}, "clean": {"rev-vdW-DF2": 1.87, "r²SCAN+rVV10": 1.94, "optB88-vdW": 1.94, "RPBE": 1.98}}, "top_above_the_products_eV": {"covered": {"rev-vdW-DF2": 0.5, "r²SCAN+rVV10": 0.38, "optB88-vdW": 0.59, "RPBE": 0.49, "range": "0.21 eV, 43% of their mean size (0.21 eV without RPBE)"}, "clean": {"rev-vdW-DF2": 0.41, "r²SCAN+rVV10": 0.23, "optB88-vdW": 0.5, "RPBE": 0.44}}, "reaction_energy_eV": {"covered": {"rev-vdW-DF2": 1.31, "r²SCAN+rVV10": 1.51, "optB88-vdW": 1.29, "RPBE": 1.42, "range": "0.22 eV, 16% of their mean size (0.22 eV without RPBE)", "signs": "agree"}, "clean": {"rev-vdW-DF2": 1.47, "r²SCAN+rVV10": 1.7, "optB88-vdW": 1.45, "RPBE": 1.54}}, "rise_of_the_top_from_the_clean_face_eV": {"rev-vdW-DF2": 0.02, "r²SCAN+rVV10": 0.0, "optB88-vdW": 0.0, "RPBE": 0.22, "range": "0.22 eV, of values near zero (0.02 eV without RPBE)", "signs": "too near zero to tell"}, "rates": {"about": "By transition-state theory, at kT/h over the highest in free energy of the top and the two sides, with no tunnelling, diffusion or count of equivalent paths. Where two fragments meet, a constant is per site, and is to be multiplied by both coverages. The adsorbate's atoms vibrate harmonically on a rigid slab, with imaginary modes and those under 50 cm⁻¹ raised to that, which understates the entropy of what is loosely bound. They leave out the layer's own vibrations and the entropy of its arrangements.", "°C": [200, 300, 400], "forward": {"rev-vdW-DF2_zero_point_change_to_the_top_eV": -0.19, "rev-vdW-DF2_prefactor_over_the_top_at_300_°C_per_s": "8.6e+12", "log10_rate_constant_per_s": {"rev-vdW-DF2": [-4.4, -1.3, 0.9], "r²SCAN+rVV10": [-5.2, -2.0, 0.3], "optB88-vdW": [-5.1, -1.9, 0.3], "RPBE": [-5.4, -2.2, 0.1], "range": [1.0, 0.9, 0.8], "range_without_RPBE": [0.8, 0.7, 0.6]}}, "backward": {"rev-vdW-DF2_zero_point_change_to_the_top_eV": -0.04, "rev-vdW-DF2_prefactor_over_the_top_at_300_°C_per_s": "8.3e+12", "log10_rate_constant_per_s": {"rev-vdW-DF2": [8.0, 8.9, 9.5], "r²SCAN+rVV10": [9.3, 10.0, 10.4], "optB88-vdW": [7.1, 8.1, 8.9], "RPBE": [8.1, 9.0, 9.6], "range": [2.2, 1.9, 1.5], "range_without_RPBE": [2.2, 1.9, 1.5]}}}, "in_rev-vdW-DF2": {"apart": {"CH2C(C)CH2*": "C to 2 Al and 1 Ru; C to 1 Al (×2)", "CH2C(C)CH*": "C to 2 Al and 2 Ru; C to 1 Al (×2); C to 2 Al", "H*": "H to 1 Al"}, "along_the_path": {"before": {"eV_against_the_top_on_the_structures_mesh": -1.79, "parting_C6–H8_Å": 1.1, "bonded": "C to 2 Al and 1 Ru; C to 1 Al (×3)"}, "top": {"eV_against_the_top_on_the_structures_mesh": 0.0, "parting_C6–H8_Å": 1.59, "bonded": "C to 2 Al and 1 Ru; C to 1 Al (×3); H to 1 Al and 1 Ru"}, "after": {"eV_against_the_top_on_the_structures_mesh": -0.36, "parting_C6–H8_Å": 2.51, "bonded": "C to 2 Al and 1 Ru; C to 1 Al (×3); H to 1 Ru"}}, "at_the_top": {"bonds_to_the_slab_Å": {"C1–Al(s)": [1.97, 2.0], "C1–Ru(s)": [2.44], "C2–Al(s)": [2.33], "C3–Al(s)": [2.15], "C6–Al(s)": [1.94], "H8–Ru(s)": [1.9], "H8–Al(s)": [1.96]}, "own_bonds_Å": {"C1–C2": 1.45, "C2–C3": 1.44, "C3–H4": 1.1, "C3–H5": 1.1, "C2–C6": 1.45, "C6–H7": 1.1}, "bader_charge_e": -2.91, "bader_charges_e": {"C1": -1.48, "C2": -0.09, "C3": -0.47, "H4": 0.01, "H5": 0.0, "C6": -0.71, "H7": 0.0, "H8": -0.18}, "work_function_eV": {"the_layer_alone": 3.76, "with_it": 4.14}, "wavenumbers_cm-1": "1021i 188 211 252 318 344 409 555 600 644 713 736 821 886 940 992 1055 1081 1242 1267 1413 2983 3005 3065", "to_the_nearest_spectators_Å": ["H7–H(l) 2.13", "H4–H(l) 2.96"], "structure_Å": "C1 0.00 0.00 0.83; C2 1.09 -0.51 1.64; C3 2.14 0.37 2.07; H4 2.93 -0.06 2.70; H5 1.90 1.41 2.29; C6 1.36 -1.93 1.60; H7 1.97 -2.35 2.42; H8 2.46 -1.94 0.45; Ru(s) 0.44 -0.38 -1.53; Al(s) -1.60 -0.75 -0.10; Al(s) -0.08 1.71 -0.14; Al(s) 2.53 0.22 -0.04; Al(s) 0.69 -2.60 -0.09; Ru(s) 2.90 -1.97 -1.40; H(l) 4.07 -2.71 2.30; H(l) 5.43 1.49 2.34"}}, "run_times": ["a search for a fragment's layers with the learned potential PET-MAD (144 atoms): 2,945 s on 16 vCPUs (AMD EPYC).", "anneals by molecular dynamics, and relaxations with a learned potential, and not DFT (104 atoms): 141 s on one shared H100.", "relaxations with a learned potential, and not DFT (104 atoms): 1 s on one shared H100.", "rev-vdW-DF2 relaxation of a slab in our DFT code, 5 runs (104 atoms): 65 to 103 s each on 16 vCPUs (AMD EPYC, Intel Xeon).", "rev-vdW-DF2 single point on a slab in our DFT code, with a search for lower electronic states, 4 runs (104 to 112 atoms): 25 to 391 s each on 16 vCPUs (AMD EPYC).", "a search for a fragment's poses with the learned potential PET-MAD (92 atoms): 498 s on 16 vCPUs (AMD EPYC).", "a search for a step's saddles with the learned potential PET-MAD, 2 runs (92 to 112 atoms): 688 to 1,175 s each on 16 vCPUs (AMD EPYC).", "a search for a fragment's poses among spectators with the learned potential PET-MAD (112 atoms): 386 s on 16 vCPUs (Intel Xeon).", "rev-vdW-DF2 search for a saddle and its ends in our DFT code, with the learned potential PET-MAD choosing the steps (112 atoms): 656 s on 16 vCPUs (AMD EPYC).", "r²SCAN+rVV10 single point on a slab in our DFT code, with a search for lower electronic states, 2 runs (104 to 112 atoms): 128 to 363 s each on 16 vCPUs (AMD EPYC, Intel Xeon).", "optB88-vdW single point on a slab in our DFT code, with a search for lower electronic states, 2 runs (104 to 112 atoms): 67 to 74 s each on 16 vCPUs (Intel Xeon).", "RPBE single point on a slab in our DFT code, with a search for lower electronic states, 2 runs (104 to 112 atoms): 45 to 77 s each on 16 vCPUs (Intel Xeon).", "rev-vdW-DF2 force constants of an adsorbate by finite differences in our DFT code, 2 runs (112 atoms): 481 to 808 s each on 16 vCPUs (Intel Xeon)."]}